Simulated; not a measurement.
{"formula": "MgFeO3", "space_group": "R-3", "property": "a calculation that gave no result", "of": {"calculation": "a fit to the energies of spin orders", "settings": {"transition": "Néel"}}, "method": {"name": "a fit to the energies of spin orders, for the crystal as relaxed in r²SCAN+U (U = 2.5 eV on Fe)", "program": "The DFT code for the ground state"}, "notes": ["The remaining notes are on the crystal's structure and ground state.", "In our tests on oxides, the gap in r²SCAN with a U missed measured ones by 0.5 eV on average, and was about as often too wide as too narrow.", "r²SCAN+U can choose the wrong magnetic order, or give one to a crystal that really has none."], "caution": "The crystal's structure or ground state is in some doubt; see the notes after the results.", "structure": {"cell": {"a": 5.021, "c": 13.714}, "sites": [["Mg", "6c", 0, 0, 0.142], ["Fe", "6c", 0, 0, 0.3482], ["O", "18f", 0.0202, 0.3753, 0.921]], "relaxed_in": "r²SCAN+U (U = 2.5 eV on Fe)", "starting_structure": "a calculated one from the Open Quantum Materials Database"}, "ground_state": {"method": "r²SCAN+U", "program": "dft", "energy_above_hull_meV_per_atom": 105, "magnetic_order": "antiferromagnetic"}, "notes_on_the_results": {"notes": ["Like atoms have unlike moments in this crystal, so its orders don't differ by their spins' directions alone.", "The remaining notes are on the crystal's structure and ground state.", "Another structure of this formula, one from the Materials Project in space group P-1, lies 10 meV per atom below the crystal.", "In its magnetic order, a distortion shifts atoms by up to 0.07 Å, which is averaged out in the structure that is given."]}}